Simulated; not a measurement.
{"formula": "BaMn(AsO4)2", "space_group": "C2/m", "property": "magnetic ground state among collinear orders", "method": {"name": "r²SCAN+U (U = 1.7 eV on Mn)", "program": "dft", "known_error": "On oxides and halides with a U in our tests, it told rightly whether a magnet has a net moment or is an antiferromagnet in 158 of 184, missed measured ordered moments by 0.3 μB on average, and gave an order to 10 of 11 that really have none. Its competing phases and elements may have used one too. Put on one zero, their energies agreed within 0.13 meV per atom in nine of ten, but about one magnetic run in fifty ended in another state."}, "notes": ["The moments are spins alone, and a site's is that within a sphere whose radius is about 0.4 of its atom's shortest bond.", "In our tests on oxides, the gap in r²SCAN with a U missed measured ones by 0.5 eV on average, and was about as often too wide as too narrow."], "caution": "Some of these results are doubtful; see the notes after them.", "values": {"magnetic_order": "antiferromagnetic", "kind_of_order_is_decided_in_this_method": true, "net_moment_μB_per_formula_unit": 0.0, "site_moments_μB": {"Mn": [2.57, -2.57]}, "list_of_orders": [{"order": "the ground state's order (spins opposed in half of the Mn–Mn pairs at 4.86 Å and all at 7.76 Å)", "energy_meV_per_magnetic_atom": -5.6}, {"order": "spins opposed in half of the Mn–Mn pairs at 4.86 Å and none at 7.76 Å", "energy_meV_per_magnetic_atom": -5.5}, {"order": "spins opposed in all of the Mn–Mn pairs at 4.86 Å and all at 7.76 Å", "energy_meV_per_magnetic_atom": -3.0}, {"order": "spins opposed in all of the Mn–Mn pairs at 4.86 Å and none at 7.76 Å", "energy_meV_per_magnetic_atom": -2.8}, {"order": "parallel spins", "energy_meV_per_magnetic_atom": 0}]}, "structure": {"cell": {"a": 8.114, "b": 5.345, "c": 7.764, "beta": 94.96}, "sites": [["Ba", "2a", 0, 0, 0], ["Mn", "2c", 0, 0, 0.5], ["As", "4i", 0.3717, 0, 0.6922], ["O", "4i", 0.2302, 0, 0.521], ["O", "4i", 0.3149, 0, 0.8927], ["O", "8j", 0.0029, 0.244, 0.3214]], "relaxed_in": "r²SCAN+U (U = 1.7 eV on Mn)", "starting_structure": "a calculated one from the Alexandria database"}, "ground_state": {"method": "r²SCAN+U", "program": "dft", "energy_above_hull_meV_per_atom": 3}, "notes_on_the_results": {"notes": ["By their coarse meshes of k-points, the list's energies can be several meV off.", "Spins are opposed in half of the Mn–Mn pairs at 4.86 Å and in all at 5.35 Å. The spins form alternating (1 1 −1) layers, 3.9 Å apart.", "This is the lowest state found from seven collinear starts. The list's distances and energies, per Mn, are from rougher runs with fewer k-points, on the structure relaxed from parallel spins. With the full k-points, and relaxed only where that promised a gain, this state lies 5.5 meV per Mn below parallel spins. Relaxing this order promised next to no gain, so its structure is the one to which the parallel start relaxed. The list leaves out further states, from −0.2 up."]}}